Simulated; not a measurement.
{"formula": "Fe3O2F4", "space_group": "C2/m", "property": "a calculation that gave no result", "of": {"calculation": "magnetocrystalline anisotropy", "settings": {"functional": "r2SCAN", "self-consistent": false}}, "method": {"name": "magnetocrystalline anisotropy, for the crystal as relaxed in r²SCAN+U (U = 2.5 eV on Fe)", "program": "dft"}, "notes": ["The remaining notes are on the crystal's structure and ground state.", "In our tests on five chlorides and bromides, the gap in r²SCAN with a U was up to 1.5 eV too narrow. We have tested no fluoride, whose gap may be several eV too narrow.", "r²SCAN+U can choose the wrong magnetic order, or give one to a crystal that really has none."], "structure": {"cell": {"a": 6.453, "b": 6.912, "c": 9.169, "beta": 90.58}, "sites": [["Fe", "2a", 0, 0, 0], ["Fe", "2d", 0, 0.5, 0.5], ["Fe", "4i", 0.0143, 0, 0.6558], ["Fe", "4i", 0.4687, 0, 0.8337], ["O", "4i", 0.175, 0, 0.832], ["O", "4i", 0.2043, 0, 0.496], ["F", "4g", 0, 0.2898, 0], ["F", "4i", 0.2161, 0, 0.1671], ["F", "8j", 0.0038, 0.2966, 0.3405]], "relaxed_in": "r²SCAN+U (U = 2.5 eV on Fe)", "starting_structure": "a calculated one from the Materials Project"}, "ground_state": {"method": "r²SCAN+U", "program": "dft", "energy_above_hull_meV_per_atom": 40, "magnetic_order": "ferrimagnetic"}, "notes_on_the_results": {"notes": ["The anisotropy is not settled, since the spins' response to spin–orbit coupling comes out unstable. An unstable response may be the method's fault, or the calculated collinear order may be no minimum."]}, "run_times": {"this_calculation": ["r²SCAN single point with force-theorem magnetic anisotropy, stopped by an error, 3 runs (18 atoms, 72 k-points, spin-polarised): 42 s to 2.0 min each on 16 vCPUs (AMD EPYC), summing to 3.6 min."]}}